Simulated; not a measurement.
{"formula": "GeF4", "space_group": "I4/mmm", "property": "orbital make-up of the electronic states", "method": {"name": "r²SCAN+rVV10, with Löwdin's projections of the states", "program": "our DFT code", "known_error": "In our tests on 61 crystals, our DFT code and VASP agreed within 0.05 eV on a centre and 1 point on a share nine times in ten, but another choice of orbitals often changes a share by 10 to 60% of itself, and typically moves a centre by 0.1 eV, or by 0.3 for an early metal's d and 0.7 for a metal's p."}, "notes": ["Our DFT code projects the states on free atoms' orbitals, made orthogonal by Löwdin's method, and our own script averages over energy, so counts and shares are approximate.", "A shell's centre is the mean energy of the middle 80% of its filled states, over all its element's atoms, and its marks are the means around their 10% and 90% points. Its count includes its share of the bonds, so a formally empty shell has one too.", "What a shell has below the lowest energy that is counted, as in the 2s bands of N, O and F, is left out, so its count can be short.", "Energies are from the valence-band top, and states are counted down to −12 eV, or −17 for Ge 4s. A shell may have gaps between its marks, so its centre is a mean and needn't be a level. Weight in a distant band can pull a mark far out, and the centre too.", "The shares of the highest filled and the lowest empty state are means over any states that are degenerate with them. Those within 0.3 eV can differ, since a flatter band nearby can outweigh that state.", "The rest of the states lies in shells that aren't named, such as most elements' outer s, or in no orbital, as between the atoms.", "The remaining notes are on the crystal's structure and ground state.", "The gap of a halide in r²SCAN+rVV10 is typically 25 to 35% too narrow, by our tests."], "structure": {"cell": {"a": 3.763, "c": 7.856}, "sites": [["Ge", "2a", 0, 0, 0], ["F", "4c", 0, 0.5, 0], ["F", "4e", 0, 0, 0.2158]], "relaxed_in": "r²SCAN+rVV10", "starting_structure": "a calculated one from the Alexandria database"}, "values": {"filled_shells": {"Ge 4s": {"electrons_per_atom": 0.5, "centre_eV": -7.49, "lower_mark_eV": -8.8, "upper_mark_eV": -3.6}, "Ge 4p": {"electrons_per_atom": 0.7, "centre_eV": -4.72, "lower_mark_eV": -7.0, "upper_mark_eV": -2.1}, "F 2p": {"electrons_per_atom": 5.6, "centre_eV": -2.23, "lower_mark_eV": -5.4, "upper_mark_eV": -0.5}}, "shares_within_0.3_eV_of_the_valence_band_top_percent": {"F 2p": 99, "the rest": 1}, "shares_within_0.3_eV_of_the_conduction_band_bottom_percent": {"Ge 4s": 59, "F 2p": 26, "Ge 4p": 2, "the rest": 13}, "shares_of_the_highest_filled_state_percent": {"F 2p": 100}, "shares_of_the_lowest_empty_state_percent": {"Ge 4s": 61, "F 2p": 26, "the rest": 13}}, "ground_state": {"method": "r²SCAN+rVV10", "program": "our DFT code", "energy_above_hull_meV_per_atom": 18, "magnetic_order": "none"}, "notes_on_the_results": {"notes": ["The remaining notes are on the crystal's structure and ground state.", "The crystal lies 18 meV per atom above another structure of this formula, one from our own calculations in space group Cmce."]}, "run_times": {"this_property": ["Our DFT code, r²SCAN+rVV10 single point with density of states (5 atoms, 8×8×8 k-mesh, 16×16×16 k-mesh for the density of states): 14 s on 4 vCPUs (Intel Xeon)."]}}